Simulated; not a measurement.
{"formula": "CaO", "space_group": "Pm-3m", "property": "orbital make-up of the electronic states", "method": {"name": "r²SCAN, with Löwdin's projections of the states", "program": "our DFT code", "known_error": "In our tests on 61 crystals, our DFT code and VASP agreed within 0.05 eV on a centre and 1 point on a share nine times in ten, but another choice of orbitals often changes a share by 10 to 60% of itself, and typically moves a centre by 0.1 eV, or by 0.3 for an early metal's d and 0.7 for a metal's p."}, "notes": ["Our DFT code projects the states on free atoms' orbitals, made orthogonal by Löwdin's method, and our own script averages over energy, so counts and shares are approximate.", "A shell's centre is the mean energy of the middle 80% of its filled states, over all its element's atoms, and its marks are the means around their 10% and 90% points. Its count includes its share of the bonds, so a formally empty shell has one too.", "What a shell has below the lowest energy that is counted, as in the 2s bands of N, O and F, is left out, so its count can be short.", "Energies are from the valence-band top, and states are counted down to −12 eV. A shell may have gaps between its marks, so its centre is a mean and needn't be a level. Weight in a distant band can pull a mark far out, and the centre too.", "The shares of the highest filled and the lowest empty state are means over any states that are degenerate with them. Those within 0.3 eV can differ, since a flatter band nearby can outweigh that state.", "The rest of the states lies in shells that aren't named, such as most elements' outer s, or in no orbital, as between the atoms. Most metals' empty p shells aren't projected on, so their neighbours' counts and shares take in part of that weight.", "The empty d shell of Ca is projected on for the shares, and not for the counts.", "The d shell of Ca is wide enough to take in part of the neighbours' states, so its weight in the filled states can be too high.", "The remaining notes are on the crystal's structure and ground state.", "The gap in r²SCAN is typically 20 to 30% too narrow, by our tests."], "structure": {"cell": {"a": 2.903}, "sites": [["Ca", "1a", 0, 0, 0], ["O", "1b", 0.5, 0.5, 0.5]], "relaxed_in": "r²SCAN", "starting_structure": "a calculated one from the Materials Cloud three-dimensional crystals database, as copied in the data set Massive Atomic Diversity"}, "values": {"filled_shells": {"O 2p": {"electrons_per_atom": 5.4, "centre_eV": -1.72, "lower_mark_eV": -2.9, "upper_mark_eV": -0.6}}, "shares_within_0.3_eV_of_the_valence_band_top_percent": {"O 2p": 95, "Ca 3d": 4, "the rest": 1}, "shares_within_0.3_eV_of_the_conduction_band_bottom_percent": {"Ca 3d": 98, "O 2p": 1}, "shares_of_the_highest_filled_state_percent": {"O 2p": 99, "the rest": 1}, "shares_of_the_lowest_empty_state_percent": {"Ca 3d": 100}}, "ground_state": {"method": "r²SCAN", "program": "our DFT code", "energy_above_hull_meV_per_atom": 477, "magnetic_order": "none"}, "notes_on_the_results": {"notes": ["The remaining notes are on the crystal's structure and ground state.", "The crystal lies 477 meV per atom above another structure of this formula, a measured one (COD 9006712) in space group Fm-3m."]}, "run_times": {"this_property": ["Our DFT code, r²SCAN single point with density of states, 2 runs (2 atoms, 9×9×9 k-mesh, 19×19×19 k-mesh for the density of states): 2 s each on 4 vCPUs (AMD EPYC).", "Of these, the runs added for the analysis of the shells (methods run: r²SCAN) used 8 vCPU-seconds.", "Of these, the runs added for the analysis of the band edges (methods run: r²SCAN) used 8 vCPU-seconds.", "A calculation may also rest on runs that weren't added for it."]}}